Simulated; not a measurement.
{"formula": "TiVO3", "space_group": "R-3", "property": "pair of antisites", "of": {"defect": "Ti and V on each other's sites", "charge": 0}, "method": {"name": "r²SCAN+U (U = 1.4 eV on Ti and 1 eV on V) supercell, relaxed in a fixed cell", "program": "dft", "known_error": "It wasn't checked against measurement; in our tests larger cells changed it by up to 0.52 eV, and may change it by more where the two atoms aren't neighbours or leave their sites."}, "notes": ["Two nearby atoms of unlike elements, from among Ti and V, were exchanged in an antiferromagnetic supercell of 80 atoms that repeats every 10.2 Å, and all atoms were relaxed in the fixed cell.", "Only the neutral defect was calculated, though in a crystal with a gap a charged one may cost less.", "The remaining notes are on the crystal's structure and ground state.", "In our tests on oxides, the gap in r²SCAN with a U missed measured ones by 0.5 eV on average, and was about as often too wide as too narrow.", "r²SCAN+U can choose the wrong magnetic order, or give one to a crystal that really has none."], "caution": "Some of these results are doubtful; see the notes after them.", "structure": {"cell": {"a": 5.081, "c": 14.081}, "sites": [["Ti", "6c", 0, 0, 0.1466], ["V", "6c", 0, 0, 0.3465], ["O", "18f", 0.0177, 0.3162, 0.7542]], "relaxed_in": "r²SCAN+U (U = 1.4 eV on Ti and 1 eV on V)", "starting_structure": "a calculated one from the Materials Project"}, "values": {"energy_to_exchange_two_nearby_atoms_eV": 0.78}, "ground_state": {"method": "r²SCAN+U", "program": "dft", "energy_above_hull_meV_per_atom": 0, "magnetic_order": "antiferromagnetic"}, "notes_on_the_results": {"notes": ["Those differ slightly, which adds to the error of any difference between the runs, and can by itself fail a check.", "The pair is Ti–V (2.82 Å), whose exchange takes 0.78 eV.", "The mean distance to the atoms that were nearest to each site goes from 1.99 to 2.03 Å with V on Ti's site (6 O) and from 2.11 to 2.07 Å with Ti on V's site (6 O).", "The exchanged atoms' moments: V +1.5 μB, against −2.1 on its own site; Ti −0.6 μB, against +0.0 on its own site. Each is counted in a sphere whose size follows the atom's shortest bond, so part of a change can come from that. It has a net moment of 4.00 μB. The crystal's gap in r²SCAN+U is 1.04 eV, and the swap leaves no level deep in it, and no free electrons or holes. Its empty levels lie down to about 0.2 eV under the conduction band.", "With a U, electrons can settle in several states. Those beside the swap weren't fully searched, and no start moved an electron between atoms, so a lower state may have been missed.", "A learned potential (PET-OMat) gave DFT its first guess, and found no other low minimum by pushing the atoms around this pair, leaving aside any in which it goes back."]}, "run_times": {"this_property": ["The learned potential PET-OMat, relaxations of a supercell with an antisite pair (80 atoms, 1 defect position): 36 s on 16 vCPUs (AMD EPYC).", "r²SCAN+U relaxation in a fixed cell, 3 runs (80 atoms, 2×2×2 k-mesh, spin-polarised, 5 steps): 39 to 46 s each on 16 vCPUs (AMD EPYC), summing to 2.1 min.", "r²SCAN+U single point, 4 runs (spin-polarised): from 6 s (20 atoms, 100 k-points) to 56 s (80 atoms, 2×2×2 k-mesh) on 16 vCPUs (AMD EPYC), summing to 2.2 min.", "r²SCAN+U single point (20 atoms, 32 k-points, spin-polarised): 11 s on 4 vCPUs (AMD EPYC).", "r²SCAN+U single point (80 atoms, 2×2×2 k-mesh, spin-polarised): 11 min on 16 vCPUs (AMD EPYC).", "Together these used 4.4 vCPU-hours.", "Its runs, timed or not, include those on the perfect crystal."]}}